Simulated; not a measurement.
{"formula": "Hf8MoPt2", "space_group": "C2/m", "property": "relaxed structure and formation energy", "method": {"name": "r²SCAN", "program": "dft", "known_error": "On alloys and other crystals with few anions or none in our tests, it missed measured formation enthalpies by 0.05 eV per atom and volumes by 1.5% on average. Its competing phases and elements may have used any of our builds. Put on one zero, their energies agreed within 0.13 meV per atom in nine of ten, but about one magnetic run in fifty ended in another state."}, "notes": ["A learned potential took the relaxation's first steps, and DFT finished it. No distortion of lower symmetry was looked for, except any that an order of spins or orbitals brings, so the crystal may be unstable against one.", "The values with spin–orbit coupling rest on a further run, with no atom moved. All the others leave it out.", "The hull is built from a list of measured and predicted phases of these elements, in the same method. Most of those were relaxed by a learned potential and then loosely by DFT, which in a few left the potential's cell as it was.", "In our tests the cohesive energies of 22 transition metals missed by 0.4 eV per atom on average, and a compound carries its elements' errors in proportion.", "The states at the Fermi level are averaged over about 0.1 eV.", "A label such as Hf1 counts that element's sites, in the structure's order.", "The formation energy is relative to hcp Hf, bcc Mo and fcc Pt.", "Our list of phases has no other structure of this formula, so none was compared."], "structure": {"cell": {"a": 15.702, "b": 4.681, "c": 6.244, "beta": 99.29}, "sites": [["Hf", "4i", 0.0876, 0, 0.4485], ["Hf", "4i", 0.1646, 0, 0.9548], ["Hf", "4i", 0.3125, 0, 0.6918], ["Hf", "4i", 0.4707, 0, 0.2488], ["Mo", "2a", 0, 0, 0], ["Pt", "4i", 0.2961, 0, 0.2706]], "relaxed_in": "r²SCAN", "before_relaxation": {"source": "a calculated one from the Alexandria database", "space_group": "C2/m", "cell": {"a": 15.743, "b": 4.687, "c": 6.275, "beta": 99.68}, "sites": [["Hf", "4i", 0.0879, 0, 0.4479], ["Hf", "4i", 0.1647, 0, 0.9538], ["Hf", "4i", 0.3121, 0, 0.6928], ["Hf", "4i", 0.4717, 0, 0.2469], ["Mo", "2a", 0, 0, 0], ["Pt", "4i", 0.2971, 0, 0.2718]]}}, "values": {"formation_energy_eV_per_atom": -0.408, "energy_above_hull_meV_per_atom": 81, "cohesive_energy_eV_per_atom": 6.58, "band_gap_eV": 0.0, "states_at_fermi_level_per_eV_per_atom": 0.57, "unenhanced_sommerfeld_coefficient_mJ_per_K2_per_mol_of_atoms": 1.33, "density_g_per_cm3": 14.03, "volume_Å3_per_atom": 20.59, "magnetic_order": "none", "formation_energy_with_spin_orbit_eV_per_atom": -0.413, "band_gap_with_spin_orbit_eV": 0.0, "states_at_fermi_level_with_spin_orbit_per_eV_per_atom": 0.58, "dimensions_of_bonding": 3, "is_polar": false, "nearest_neighbours_Å": {"Hf–Pt": 2.6, "Hf–Mo": 2.64}, "neighbours": {"Hf1": "1 Mo at 2.91 Å, 10 Hf at 2.92 to 3.61 Å and 3 Pt (2 at 3.29 and 1 at 3.62 Å)", "Hf2": "3 Pt (1 at 2.61 and 2 at 2.85 Å), 1 Mo at 2.64 Å and 9 Hf at 3.05 to 3.54 Å", "Hf3": "3 Pt (1 at 2.60 and 2 at 2.93 Å) and 9 Hf at 3.02 to 3.68 Å [1 more Pt at 3.66 Å]", "Hf4": "1 Pt at 2.77 Å, 2 Mo at 2.89 Å and 9 Hf at 3.11 to 3.38 Å", "Mo": "8 Hf (2 at 2.64, 4 at 2.89 and 2 at 2.91 Å) [cube]", "Pt": "9 Hf (7 at 2.60 to 2.93 and 2 at 3.29 Å)"}, "lowest_mixture_of_other_formulas": [{"formula": "Hf2Pt", "space_group": "Fd-3m", "share_of_atoms": 0.477, "formation_energy_eV_per_atom": -0.846, "structure_is_by_analogy": true}, {"formula": "Hf9Mo4Pt", "space_group": "P6_3/mmc", "share_of_atoms": 0.318, "formation_energy_eV_per_atom": -0.266, "structure_is_by_analogy": true}, {"formula": "Hf", "share_of_atoms": 0.204}], "energy_above_that_mixture_meV_per_atom": 81}, "notes_on_the_results": {"notes": ["No lower state came from starting with parallel or opposed spins."]}, "run_times": {"relaxation_and_ground_state": ["The learned potential PET-MAD, first guess at the structure, which DFT may not use (11 atoms): 16 s on 4 vCPUs (Intel Xeon).", "r²SCAN single point, 4 runs (11 atoms): from 22 s (160 k-points, light settings) to 66 s (196 k-points, light settings) on 4 vCPUs (Intel Xeon), summing to 2.5 min.", "r²SCAN single point, 9 runs: from 14 s (11 atoms, 162 k-points, spin-polarised, light settings) to 77 s (22 atoms, 98 k-points, spin-polarised, light settings) on 16 vCPUs (Intel Xeon), summing to 5.9 min.", "r²SCAN relaxation (11 atoms, 200 k-points, 10 steps): 56 s on 16 vCPUs (Intel Xeon).", "r²SCAN single point with band energies (11 atoms, 200 k-points, bands at 316 k-points): 35 s on 16 vCPUs (Intel Xeon).", "r²SCAN single point with density of states (11 atoms, 100 k-points, 800-point k-mesh for the density of states): 24 s on 16 vCPUs (Intel Xeon).", "r²SCAN+SOC single point with density of states (11 atoms, 100 k-points, 800-point k-mesh for the density of states): 2.3 min on 16 vCPUs (Intel Xeon).", "Together these used 2.9 vCPU-hours."]}}